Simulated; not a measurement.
{"series": "Steps on NiSi₂(111)", "what_changes": "the step's direction", "about": "These values are gathered from the members' own records, and the series may have further members that aren't given here. A pair of members is compared in the methods that have both. The methods disagree on it if two put it in opposite orders, each by more than any stated margin, and it's otherwise too close to tell if one is within that margin. Signs are counted likewise. A percentage is null where the mean size is within the margin. Agreement between methods doesn't show that they're right.", "quantities": [{"quantity": "the step's energy with the widest terraces calculated, in meV/Å", "methods_and_checks": ["Single points in VASP on PBEsol's structures, each stretched to the method's own bulk lattice, at 0 K and with no reconstruction. The slabs are about 18 Å thick, with 0.3 eV of smearing. The method missed our check against eight measured ratios of step energies, with a median error of 14% in r²SCAN+rVV10."], "members": [{"member": "the A step (close-packed, with a square microfacet)", "note": "Of the (553) face: A numerical check moves PBEsol's 377 meV by 40 meV, so the values may be off by about as much. The thinner slab moves PBEsol's dipole of -0.141 debye by 0.039, so the dipoles are only rough. Of the (021) face: Of the second ending: The thinner slab moves PBEsol's dipole of 0.052 debye by 0.050, so the dipoles are only rough.", "r²SCAN+rVV10": 188.6, "PBEsol": 194.7, "RPBE": 146.8, "LDA": 204.4}, {"member": "the B step (close-packed, with a triangular microfacet)", "note": "Of the (553) face: A numerical check moves PBEsol's 377 meV by 40 meV, so the values may be off by about as much. The thinner slab moves PBEsol's dipole of -0.141 debye by 0.039, so the dipoles are only rough. Of the (021) face: Of the second ending: The thinner slab moves PBEsol's dipole of 0.052 debye by 0.050, so the dipoles are only rough.", "r²SCAN+rVV10": 95.6, "PBEsol": 99.0, "RPBE": 71.5, "LDA": 104.6}, {"member": "the open step along [11-2]", "note": "Of the (553) face: A numerical check moves PBEsol's 377 meV by 40 meV, so the values may be off by about as much. The thinner slab moves PBEsol's dipole of -0.141 debye by 0.039, so the dipoles are only rough. Of the (021) face: Of the second ending: The thinner slab moves PBEsol's dipole of 0.052 debye by 0.050, so the dipoles are only rough.", "r²SCAN+rVV10": 161.9, "PBEsol": 168.0, "RPBE": 125.8, "LDA": 177.0}], "agreement": {"margin": 3.0, "all methods": {"on_each_member's_sign": {"agree": 3, "disagree": 0}, "on_each_pair's_order": {"agree": 3, "disagree": 0}}, "PBEsol against r²SCAN+rVV10": {"on_each_member's_sign": {"agree": 3, "disagree": 0}, "on_each_pair's_order": {"agree": 3, "disagree": 0}, "mean_difference": 5.2, "mean_absolute_difference_as_percent_of_the_mean_size": 3.5, "mean_absolute_difference_in_changes_between_members_as_percent_of_their_mean_size": 2.9}, "RPBE against r²SCAN+rVV10": {"on_each_member's_sign": {"agree": 3, "disagree": 0}, "on_each_pair's_order": {"agree": 3, "disagree": 0}, "mean_difference": -34.0, "mean_absolute_difference_as_percent_of_the_mean_size": 22.9, "mean_absolute_difference_in_changes_between_members_as_percent_of_their_mean_size": 19.0}, "LDA against r²SCAN+rVV10": {"on_each_member's_sign": {"agree": 3, "disagree": 0}, "on_each_pair's_order": {"agree": 3, "disagree": 0}, "mean_difference": 13.3, "mean_absolute_difference_as_percent_of_the_mean_size": 8.9, "mean_absolute_difference_in_changes_between_members_as_percent_of_their_mean_size": 7.3}}}]}